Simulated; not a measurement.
{"formula": "C7H7N3O3", "space_group": "Pmn2_1", "property": "electric field gradients and quadrupole couplings", "method": {"name": "r²SCAN+rVV10", "program": "dft", "known_error": "In our tests on 74 crystals, 83 quadrupole couplings of various elements lay typically 10% from the measured ones, and within 25% four times in five, though small ones can be far off."}, "notes": ["The gradients are for atoms at rest. Vzz is the tensor's principal value of largest size. A coupling is the size of eQVzz/h, for the isotope's tabulated quadrupole moment Q (Stone, IAEA, INDC(NDS)-0833, 2021). A site's number counts its element's sites in the structure's order.", "Our tests had no ²H, and no ¹⁴N in a molecule. Where water or a CH₃, NH₃ or NH₄ group turns, a measured coupling is an average, and can be far smaller.", "The remaining notes are on the crystal's structure and ground state.", "In a crystal of molecules, the gap in r²SCAN+rVV10 was typically 35 to 45% narrower than by G₀W₀ in our tests."], "caution": "Some of these results are doubtful; see the notes after them.", "structure": {"cell": {"a": 8.126, "b": 7.027, "c": 6.656}, "sites": [["C", "2a", 0, 0.0507, 0], ["C", "2a", 0, 0.3454, 0.4524], ["C", "2a", 0, 0.4399, 0.2632], ["C", "4b", 0.1449, 0.2054, 0.7258], ["C", "4b", 0.1488, 0.2991, 0.5442], ["H", "2a", 0, 0.8993, 0.9631], ["H", "4b", 0.1105, 0.0876, 0.0835], ["H", "4b", 0.2554, 0.1644, 0.8069], ["H", "4b", 0.2653, 0.3344, 0.4751], ["O", "2a", 0, 0.8913, 0.4063], ["O", "4b", 0.134, 0.7536, 0.6487], ["N", "2a", 0, 0.1594, 0.8112], ["N", "2a", 0, 0.5144, 0.1086], ["N", "2a", 0, 0.7988, 0.5685]], "relaxed_in": "r²SCAN+rVV10", "starting_structure": "a measured one from the Crystallography Open Database"}, "values": {"sites": {"C1": {"Vzz_1e21_V_per_m2": 4.47, "asymmetry": 0.07}, "C2": {"Vzz_1e21_V_per_m2": -2.62, "asymmetry": 0.75}, "C3": {"Vzz_1e21_V_per_m2": -3.49, "asymmetry": 0.03}, "C4": {"Vzz_1e21_V_per_m2": -3.69, "asymmetry": 0.62}, "C5": {"Vzz_1e21_V_per_m2": 3.44, "asymmetry": 0.38}, "H1": {"Vzz_1e21_V_per_m2": 2.66, "asymmetry": 0.08, "isotope": "2H", "quadrupole_coupling_size_MHz": 0.184, "highest_NQR_line_MHz": 0.141}, "H2": {"Vzz_1e21_V_per_m2": 2.66, "asymmetry": 0.08, "isotope": "2H", "quadrupole_coupling_size_MHz": 0.184, "highest_NQR_line_MHz": 0.142}, "H3": {"Vzz_1e21_V_per_m2": 2.49, "asymmetry": 0.1, "isotope": "2H", "quadrupole_coupling_size_MHz": 0.172, "highest_NQR_line_MHz": 0.133}, "H4": {"Vzz_1e21_V_per_m2": 2.71, "asymmetry": 0.08, "isotope": "2H", "quadrupole_coupling_size_MHz": 0.188, "highest_NQR_line_MHz": 0.144}, "O1": {"Vzz_1e21_V_per_m2": 21.7, "asymmetry": 0.81, "isotope": "17O", "quadrupole_coupling_size_MHz": 13.4, "highest_NQR_line_MHz": 3.66}, "O2": {"Vzz_1e21_V_per_m2": 21.5, "asymmetry": 0.91, "isotope": "17O", "quadrupole_coupling_size_MHz": 13.3, "highest_NQR_line_MHz": 3.57}, "N1": {"Vzz_1e21_V_per_m2": -1.13, "asymmetry": 0.16, "Vzz_axis": "at 87° to its shortest bond (to C)", "isotope": "14N", "quadrupole_coupling_size_MHz": 0.558, "highest_NQR_line_MHz": 0.44}, "N2": {"Vzz_1e21_V_per_m2": -8.45, "asymmetry": 0.05, "Vzz_axis": "towards a neighbouring C", "isotope": "14N", "quadrupole_coupling_size_MHz": 4.17, "highest_NQR_line_MHz": 3.19}, "N3": {"Vzz_1e21_V_per_m2": -0.18, "asymmetry": 0.59, "Vzz_axis": "at 88° to its shortest bond (to O)", "isotope": "14N", "quadrupole_coupling_size_MHz": 0.089, "highest_NQR_line_MHz": 0.08}}}, "ground_state": {"method": "r²SCAN+rVV10", "program": "dft", "energy_above_hull_meV_per_atom": 460, "magnetic_order": "none"}, "notes_on_the_results": {"notes": ["By Löwdin's projections, N1's p orbital along the axis of Vzz holds 1.33 electrons, and the two across it 1.21 each on average; N2's p orbital along the axis of Vzz holds 1.49 electrons, and the two across it 1.09 each on average; N3's p orbital along the axis of Vzz holds 1.17 electrons, and the two across it 0.98 each on average. These counts move charge from anions to cations, so they compare only between sites with like neighbours, and to about 0.03 electron. In our tests such counts followed large changes of a gradient, but not always those of about 10%.", "Where the asymmetry is near 1, Vzz's sign and axis say little.", "The remaining notes are on the crystal's structure and ground state.", "Its volume ends 5% smaller than in the measured structure from which it began. The calculation leaves out thermal and zero-point expansion."]}, "run_times": {"this_property": ["r²SCAN+rVV10 single point with electric field gradients (40 atoms, 96 k-points): 16 s on 16 vCPUs (Intel Xeon).", "r²SCAN+rVV10 single point (40 atoms, 96 k-points): 19 s on 16 vCPUs (AMD EPYC).", "Together these used 9.3 vCPU-minutes."]}}